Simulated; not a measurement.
{"formula": "ZnInGaO4", "space_group": "R3m", "property": "point defect", "of": {"defect": "Si on In's site"}, "method": {"name": "r²SCAN supercell at one k-point, searched from several starting structures in PBEsol, corrected for its size, and set against HSE06's band edges, with the energies of the states that are stable or nearly so from a larger supercell of 175 atoms", "program": "VASP 6.6.1, with our DFT code for the band edges and the permittivity, and pydefect 0.10.1 for the correction", "known_error": "Twenty donors' levels were 0.15 eV from measured ones on average, but the seven deeper than 0.1 eV were 0.4 off and the worst 1.4; formation energies were 0.5 eV off for Schottky and Frenkel pairs, nearly all in halides, and a like calculation of neutral oxygen vacancies was 0.8 eV off; those tests had no larger supercell."}, "notes": ["Charges from +1 to −1 were calculated, in a supercell of 63 atoms whose images lie 9.9 Å apart. There, at one mean-value k-point, away from Γ, VASP relaxed twelve defect structures with PBEsol, and then, with r²SCAN, the best at each charge that the defect held. A relaxation stops, often at its first step in the second functional, once it is predicted to gain under 4 meV more in the first or 8 meV in the second, and that gain is counted. One that runs out of steps may have up to 50 meV left. The size correction (after Kumagai and Oba) uses a static permittivity of 9.4 to 13.0 by axis.", "The remaining notes are on the crystal's structure and ground state.", "The gap of an oxide of Zn, Cd, In or tetravalent Sn in r²SCAN is often half the real one."], "caution": "Some of these results are doubtful; see the notes after them.", "structure": {"cell": {"a": 3.311, "c": 25.764}, "sites": [["Zn", "3a", 0, 0, 0], ["In", "3a", 0, 0, 0.2157], ["Ga", "3a", 0, 0, 0.4316], ["O", "3a", 0, 0, 0.0977], ["O", "3a", 0, 0, 0.3553], ["O", "3a", 0, 0, 0.5074], ["O", "3a", 0, 0, 0.9235]], "relaxed_in": "r²SCAN", "starting_structure": "a calculated one from the Materials Project"}, "values": {"host_band_gap_eV": 3.01, "stable_charges": [1, 0], "further_charges_may_be_stable": true, "transition_levels": [{"charges": "+1/0", "above_valence_band_eV": 2.98, "below_conduction_band_eV": 0.03, "kind": "shallow donor"}], "formation_energy_with_fermi_level_at_valence_band_top_eV": {"+1": -0.95, "0": 2.03}, "formation_energy_with_fermi_level_in_mid_gap_eV": 0.55, "growth_for_these_energies": {"favours_the_defect": "most", "chemical_potentials_from_elements_at_0_K_eV": {"Si": -3.16, "In": -0.03}, "in_equilibrium_with": ["the phases into which the crystal would decompose, in its place", "solid In₂O₃ from the Materials Project", "solid ZnO from the Materials Project", "solid InO from Alexandria", "solid Zn₂SiO₄ from the Materials Project"]}}, "ground_state": {"method": "r²SCAN", "program": "our DFT code", "energy_above_hull_meV_per_atom": 22, "magnetic_order": "none"}, "notes_on_the_results": {"notes": ["Aligned by the mean electrostatic potential, HSE06's valence-band top lies 0.96 eV below r²SCAN's, and its conduction-band bottom 0.29 eV above r²SCAN's, whose gap is 1.76 eV with the supercell's settings. Unless it is said below, a deep level stays put while those edges move, so its depth changes by that edge's shift.", "With r²SCAN, VASP also relaxed the states that are stable or nearly so in a larger supercell, of 175 atoms whose images lie 12.8 Å apart, and corrected them likewise. That changed their energies by −0.12 eV at +1. The results include those changes, while the structures and any other state's energy are the first cell's. Counting from the valence-band top, the first cell alone gave (+1/0) shallow, about 0.029 eV from the conduction-band bottom by a hydrogen-like model. A still larger cell might move the formation energy by up to as much again, either way.", "The level (+1/0) is shallow: no deeper state of its electron was found by a search that began in PBEsol, and a hydrogen-like model with a calculated band mass of 0.23 free-electron masses binds it by roughly 0.029 eV.", "At a charge of +1, it has 6 O at 1.86 to 1.89 Å, where In had 6 O at 2.19 Å.", "These energies put the crystal 22 meV per atom above its competing phases of other formulas, which is within the functional's error, so it is taken as level with them, which narrows the chemical potentials' range or fixes them.", "At a charge of −1 the extra electrons spread widely from each of the search's usual starting structures that settled in PBEsol, whose conduction band lies too low. So four distorted starting structures were relaxed again at a k-point where that band lies 1.12 eV higher. None gave a settled structure with those electrons localised in the gap. A DX centre isn't ruled out.", "O₂ is taken as no richer than at 1000 K and 1 bar, and all else is at 0 K. With the Fermi level less than 0.95 eV above the valence-band top its energy is below zero, so it would form until it had pushed the Fermi level back.", "Only the nearest neighbours are listed, so longer bonds may be left out. HSE06 often makes so wide a gap too narrow, by a few tenths of an eV or, in the widest, by over 2 eV, so levels may lie further from one edge or both than is given, and one just inside the true gap may be missed. The edges' error also passes into the formation energies of charged states, and of those with a shallow or localised carrier.", "The functionals r²SCAN, HSE06 and DD-RSH-CAM agree that this defect can turn positive (a donor level), and that it is stable at a charge of +1 and 0. A level counts here however deep it is, and needn't dope the crystal. Further charges may be stable in each. The one level that can be compared is (+1/0): r²SCAN, HSE06 and DD-RSH-CAM make it shallow by the same hydrogen-like model, and differ by under 1% of the gap. These results aren't independent: each hybrid starts from r²SCAN's structures and spins and tries no other charge, and r²SCAN takes HSE06's band edges.", "Across a series of dopants on In's site in this crystal, r²SCAN, HSE06 and DD-RSH-CAM only partly agree on the trend of the levels that all three give as values. Among 10 dopants, 23 pairs of those levels have the same charges and lie at least 5% of the gap apart in some functional, and all three put 18 of these pairs in the same order. That leaves out any level that one of them doesn't settle, on which they may agree less. On whether a dopant can turn positive, negative, both or neither anywhere in the gap, they agree for 10 of the 11 whose stable charges all three give."]}, "run_times": {"this_property": ["Our DFT code, r²SCAN single point (7 atoms, 121 k-points): 4 s on 4 vCPUs (AMD EPYC).", "Our DFT code, HSE06 single point with band energies (7 atoms, 121 k-points, bands at 3 k-points): 31 s on 16 vCPUs (AMD EPYC).", "Our DFT code, r²SCAN single point with band energies (7 atoms, 432 k-points, bands at 4 k-points): 5 s on 4 vCPUs (AMD EPYC).", "Our DFT code, r²SCAN DFPT Γ-point phonons, permittivity and Born charges with their ground state (7 atoms, 256 k-points, further k-points of its own for the field's response): 15 s on 16 vCPUs (AMD EPYC).", "pydefect, finite-size charge corrections, 12 runs: 2 to 3 s each on 4 vCPUs, summing to 26 s.", "Its runs, timed or not, include those on the perfect crystal, and any on an element, but not those behind its hull of competing phases."]}}